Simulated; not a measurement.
{"what": "Modifying a surface, as before an etch: added S, on bare Mo(211)", "coverage": "8 S atoms in the cell, which is 8.3 per nm², or 1 for each (1×1) cell of the unreconstructed face", "series": "The coverage changes, through 1, 2, 4, 6, 8, 12 and 16 in the cell.", "method": "Plane-wave PAW DFT in our DFT code, with a smooth cutoff centred on 570 eV, a shifted 3×4 mesh, a dipole correction, and Gaussian smearing of 0.2 eV, extrapolated to zero. Slabs and gases were relaxed in r²SCAN+rVV10. RPBE and rev-vdW-DF2 are single points on the r²SCAN+rVV10 structures and lattice, and of those only rev-vdW-DF2 has dispersion. The cell keeps the untreated lattice, so a modified layer can be strained. Energies have no zero-point, thermal or spin–orbit terms, and none is a barrier. Each slab's energy had a search for lower electronic states, spin-polarised ones included. Each gas is the lowest of a few shapes, in each functional's own lowest spin, which needn't be the measured ground state.", "starting_surface": "Mo₆₄, over 96.8 Å². The slab was cut from the bulk crystal, with 8 atomic layers. The lowest 3 are held at the bulk's places.", "search": "Basin hopping with short anneals, on the learned potentials PET-MAD-XS and PET-MAD-S (1.6), which have no spin, tried 12,722 structures, with the added atoms on the surface, in its bonds and beneath it. From the lowest, 400 more were tried on another learned potential. The lowest structures at a lower coverage (repeated at other sites) were also tried here, first on a learned potential. The surface's own atoms could move, but none was added or lost. A structure didn't count if a molecule had come off, if two like added atoms had bonded, if one lay among the held atoms, or if it stood over 6 Å above the starting top. DFT calculated 8 of them and relaxed 8, with PET-MAD-S choosing the optimiser's steps. 12 others went uncalculated, for want of time. The lowest in this cell needn't be the real surface's form, nor one that it can reach.", "known_errors": "This kind's check against measurements passed for structures, and missed for energies and levels. In r²SCAN+rVV10, 25 bond lengths of adatoms on metals, Si and Ge were off by a mean 1.3% (0.03 Å), and the commonest site was right in all 30 layers, though for I on Ni(100) the lowest structure was a rebuilt one, and not the measured overlayer. It overbound H, O, Cl and I on metals by a mean 12% of the bond to the free atom (0.41 eV in 14 cases, against a mark of 8%), and by 28% in the four with a halogen. On those 14, rev-vdW-DF2 erred by 12% and RPBE by 5%. They take the lowest calculated coverage, which can be below the measured one. In r²SCAN+rVV10, eight changes of a work function, ionisation energy or electron affinity were off by a mean 38% (0.51 eV, against a mark of 25%), and 11 of 12 measured signs were right. The largest error was 87% (2.6 eV), for O on diamond, where the search found a rebuilt layer that the real surface needn't have. Against nine measured enthalpies of reactions among main-group gases, the bare electronic energies were off by a mean 2% (0.16 eV) in r²SCAN+rVV10, 8% in RPBE, 5% in rev-vdW-DF2 and 2% in HSE06. Against four of tungsten's fluorides, which also lack spin–orbit coupling, r²SCAN+rVV10 overbound by a mean 7% (0.9 eV). Removal energies haven't been checked against measurements, and aren't etch rates. They can jump by several eV between coverages, with how well the hole heals. Of about 1,600 whose remaining atoms another calculation also reached, a fifth were over 10% lower with the rest in its lowest known form. RPBE's removal energies can be far below the others'. In one test each on Si, TiN and HfO₂, relaxing the slabs in RPBE at its own volume raised them by 1, 5 and 19% (up to 0.65 eV), which closed under a fifth of that difference. A second search, twice as hard and from another seed, ended over 0.05 eV a cell above or below the first in 3 of 78 plain overlayers, and in 33 of 76 rebuilt layers. Those 33 differed by a median 3% of the mean reaction energy (0.04 eV), and four by over 10%. On the same structures and one k-point, VASP differed from our DFT code by a mean 0.7% in both 173 reaction energies (0.01 eV) and 100 removal energies (0.03 eV). Lower structures can still have been missed. A rebuilt layer's shift of levels depends on the structure that its search ended in, which all the methods share. In 76 such layers a second search moved it by a mean 22% (0.24 eV) in r²SCAN+rVV10, and by up to 2 eV, with a change of sign. It moved 78 plain overlayers' shifts by a mean 4%, and seven of those by 0.05 to 0.5 eV.", "doubts": ["Some of these results are doubtful; see the notes after them."], "lowest_structure_in_r²SCAN+rVV10": "Back bonds broken in the cell: 4. Added atoms that lie beneath a neighbour: 0. Atoms other than H, N, O, S and halogens that lie over 1.2 Å from the starting places that they best match: 1 Mo (up to 4.9 Å). New bonds among the surface's own atoms: 4 Mo–Mo.", "reaction_energies_eV (negative is downhill)": [{"reaction": "1/2 S₂(g) → S(surface)", "mean_from_the_starting_surface": {"r²SCAN+rVV10": -3.49, "RPBE": -2.79, "rev-vdW-DF2": -3.34}, "methods_on_its_sign": "they agree", "mean_from_6_to_8_in_the_cell": {"r²SCAN+rVV10": -2.86, "RPBE": -2.27, "rev-vdW-DF2": -2.78}}, {"reaction": "S(g) → S(surface)", "mean_from_the_starting_surface": {"r²SCAN+rVV10": -5.92, "RPBE": -5.14, "rev-vdW-DF2": -5.8}, "methods_on_its_sign": "they agree"}, {"reaction": "H₂S(g) → S(surface) + H₂(g)", "mean_from_the_starting_surface": {"r²SCAN+rVV10": -2.67, "RPBE": -2.03, "rev-vdW-DF2": -2.57}, "methods_on_its_sign": "they agree"}], "taking_off_an_atom": {"about": "The energy to take one atom of the surface into the gas, alone or with ligands from within 5 Å. PET-MAD-S ranked up to 12 unlike atoms that have enough within that reach, mostly with only their own and the nearest others, and DFT relaxed what the easiest of those left behind. That had no further search, so each value is an upper bound on its reaction's energy in this cell. A lone atom was taken from a modified site. Bonds and moves are net changes, since a like atom can drop into the hole. Only these products were tried.", "from_this_surface": [{"leaves_as": "Mo(g)", "its_unpaired_electrons_in_r²SCAN+rVV10": 6, "energy_eV": {"r²SCAN+rVV10": 6.51, "RPBE": 6.0, "rev-vdW-DF2": 7.32}, "methods_on_the_sign": "they agree", "bonds_cut": {"Mo–Mo": 5, "Mo–S": 3}, "net_bonds_gained_by_the_rest": {"Mo–S": 2}, "atoms_tried": 12, "largest_move_of_the_rest_Å": 0.55, "doubts": ["Some of these results are doubtful; see the notes after them."], "notes_on_the_results": {"doubts": ["It's magnetic in r²SCAN+rVV10 (1.2 μB over all atoms) but hardly or not at all in RPBE, so that may be r²SCAN's known excess of magnetism."]}}], "from_the_starting_surface": [{"leaves_as": "Mo(g)", "its_unpaired_electrons_in_r²SCAN+rVV10": 6, "energy_eV": {"r²SCAN+rVV10": 7.0, "RPBE": 6.47, "rev-vdW-DF2": 7.65}, "methods_on_the_sign": "they agree", "bonds_cut": {"Mo–Mo": 5}, "atoms_tried": 3, "largest_move_of_the_rest_Å": 0.06, "doubts": ["Some of these results are doubtful; see the notes after them."], "notes_on_the_results": {"doubts": ["It's magnetic in r²SCAN+rVV10 (1.6 μB over all atoms) but hardly or not at all in RPBE, so that may be r²SCAN's known excess of magnetism.", "In r²SCAN+rVV10 the program warned of: unconfirmed state.", "In RPBE the program warned of: unconfirmed state.", "In rev-vdW-DF2 the program warned of: unconfirmed state."]}}]}, "the_modified_layer": {"about": "All in r²SCAN+rVV10, as means over each group. For the surface's own atoms, two numbers are the values before and after the modification. Bonds are judged by distance. A back bond joins two of the starting surface's atoms, other than H and terminal groups, and counts as broken once it's 25% longer or another atom has gone into it. ICOHP (more negative for a stronger covalent bond, and not a bond energy) and the bond order ICOBI come from our DFT code's own, still provisional projection, and compare only between bonds of the same elements. Bader's charges are left out where their basins are in doubt. Löwdin's depend on the projection, and show only trends.", "added_atoms": [{"atoms": "3 S, bonded to 3 Mo", "height_over_those_Å": 1.56, "Bader_charge_e": -0.81, "Löwdin_charge_e": -0.29, "S–Mo": {"length_Å": 2.407, "range_Å": [2.34, 2.48], "ICOHP_eV": -3.37, "ICOBI": 0.59}}, {"atoms": "3 S, bonded to 4 Mo", "height_over_those_Å": 1.36, "Bader_charge_e": -0.87, "Löwdin_charge_e": -0.29, "S–Mo": {"length_Å": 2.511, "range_Å": [2.44, 2.62], "ICOHP_eV": -2.52, "ICOBI": 0.42}}, {"atoms": "1 S, bonded to 7 Mo", "height_over_those_Å": 0.87, "Bader_charge_e": -0.98, "Löwdin_charge_e": -0.24, "S–Mo": {"length_Å": 2.665, "range_Å": [2.46, 2.86], "ICOHP_eV": -1.74, "ICOBI": 0.27}}, {"atoms": "1 S, bonded to 5 Mo", "height_over_those_Å": 1.28, "Bader_charge_e": -0.89, "Löwdin_charge_e": -0.28, "S–Mo": {"length_Å": 2.578, "range_Å": [2.38, 2.7], "ICOHP_eV": -2.24, "ICOBI": 0.36}}], "lowest_and_highest_added_atom_over_the_starting_top_Å": [-0.04, 2.16], "mean_distance_to_the_nearest_like_added_atom_Å": {"S": 3.36}, "the_surface's_atoms": [{"atoms": "5 Mo, bonded to 1 S of the added atoms", "rise_Å": 0.03, "Bader_charge_e": [0.02, 0.23], "change_of_Löwdin_charge_e": 0.09, "back_bonds_an_atom": {"before": 6.8, "kept": 6.6, "broken": 0.2, "new": {"Mo": 0.4}}, "kept_back_bonds": {"to": "Mo", "length_Å": [2.701, 2.729], "ICOHP_eV": [-2.15, -2.0], "ICOBI": [0.563, 0.505]}}, {"atoms": "7 Mo, bonded to 2 S of the added atoms", "rise_Å": 0.06, "Bader_charge_e": [-0.04, 0.36], "change_of_Löwdin_charge_e": 0.17, "back_bonds_an_atom": {"before": 6.1, "kept": 5.9, "broken": 0.3, "new": {"Mo": 0.3}}, "kept_back_bonds": {"to": "Mo", "length_Å": [2.685, 2.73], "ICOHP_eV": [-2.27, -1.98], "ICOBI": [0.617, 0.513]}}, {"atoms": "2 Mo, bonded to 3 S of the added atoms", "rise_Å": 0.12, "Bader_charge_e": [-0.16, 0.52], "change_of_Löwdin_charge_e": 0.27, "back_bonds_an_atom": {"before": 5.0, "kept": 4.5, "broken": 0.5, "new": {"Mo": 1.0}}, "kept_back_bonds": {"to": "Mo", "length_Å": [2.636, 2.697], "ICOHP_eV": [-2.62, -2.09], "ICOBI": [0.759, 0.554]}}, {"atoms": "2 Mo, bonded to 4 S of the added atoms", "rise_Å": 0.78, "Bader_charge_e": [-0.16, 0.79], "change_of_Löwdin_charge_e": 0.35, "back_bonds_an_atom": {"before": 5.0, "kept": 3.0, "broken": 2.0, "new": {"Mo": 2.5}}, "kept_back_bonds": {"to": "Mo", "length_Å": [2.658, 2.924], "ICOHP_eV": [-2.53, -1.29], "ICOBI": [0.718, 0.362]}}], "broken_back_bonds_in_the_cell": 4, "the_cell's_net_and_summed_absolute_moments_μB": {"before": [0.0, 1.5], "after": [0.16, 0.5], "note": "0.5 of that last sum lies on the held atoms at the slab's back, and not in the modified layer."}}, "levels_eV": {"work_function_before_and_after": {"r²SCAN+rVV10": [4.2, 5.01], "RPBE": [3.93, 4.78], "rev-vdW-DF2": [4.35, 5.09]}, "its_change": {"r²SCAN+rVV10": 0.81, "RPBE": 0.85, "rev-vdW-DF2": 0.74}}, "other_structures": {"others_that_r²SCAN+rVV10_relaxed_to_within_0.01_to_0.2_eV_a_cell": 1, "some_with_other_sites_or_bonds (which needn't be the next lowest)": [{"r²SCAN+rVV10_energy_above_this_one_eV_a_cell": 0.39, "added_atoms": "8 S bonded to 3 Mo. Broken bonds of the surface's own: 0."}]}, "structure": {"about": "Relaxed in r²SCAN+rVV10, in Cartesian Å, and without its 32 deepest atoms.", "cell": [[10.891, 0.0, 0.0], [0.0, 8.893, 0.0], [0.0, 0.0, 28.0]], "added": ["S 2.51 8.79 12.94", "S 2.08 4.29 12.83", "S 4.80 6.06 12.20", "S 10.79 6.78 12.18", "S 7.64 7.59 12.10", "S 5.74 2.29 11.83", "S 0.08 1.97 11.74", "S 8.84 4.44 10.74"], "others": ["Mo 2.37 6.54 12.10", "Mo 0.50 4.51 11.01", "Mo 0.99 8.71 11.00", "Mo 3.55 4.36 10.93", "Mo 9.23 0.06 10.93", "Mo 3.70 0.01 10.90", "Mo 6.30 0.14 10.83", "Mo 6.28 4.50 10.80", "Mo 4.58 6.68 9.81", "Mo 7.38 6.71 9.79", "Mo 7.31 2.25 9.76", "Mo 10.12 6.63 9.76", "Mo 1.83 2.18 9.72", "Mo 4.50 2.25 9.68", "Mo 1.89 6.58 9.62", "Mo 9.95 2.31 9.61", "Mo 8.26 0.01 8.47", "Mo 2.78 8.89 8.45", "Mo 2.75 4.43 8.44", "Mo 5.50 4.46 8.41", "Mo 5.54 8.88 8.41", "Mo 0.05 8.87 8.38", "Mo 8.22 4.48 8.37", "Mo 0.06 4.45 8.32", "Mo 6.38 6.68 7.17", "Mo 0.94 2.20 7.17", "Mo 6.39 2.22 7.16", "Mo 3.66 6.67 7.14", "Mo 9.09 6.67 7.14", "Mo 3.65 2.22 7.13", "Mo 0.93 6.67 7.12", "Mo 9.08 2.22 7.11"]}, "notes_on_the_results": {"doubts": ["Of the starting surface: It's magnetic in r²SCAN+rVV10 (1.5 μB over all atoms) but hardly or not at all in RPBE, so that may be r²SCAN's known excess of magnetism."]}, "run_times": ["r²SCAN+rVV10 relaxation of the starting surface in our DFT code, with other functionals' single points (64 atoms): 2,673 s on 32 vCPUs (AMD EPYC).", "r²SCAN+rVV10 relaxations of a gas in our DFT code, with other functionals' single points, 5 runs (1 to 3 atoms): 29 to 924 s each on 8 vCPUs (AMD EPYC).", "relaxations with the treatment undone, on the learned potential PET-MAD-S (1.6): 21 s on 32 vCPUs (Intel Xeon).", "r²SCAN+rVV10 relaxations of the surfaces that products leave behind, in our DFT code, with other functionals' single points, 2 runs (63 to 71 atoms): 2,198 to 4,692 s each on 32 vCPUs (AMD EPYC).", "basin hopping on the learned potentials PET-MAD-XS and PET-MAD-S (1.6), 2 runs (72 atoms): 722 to 1,041 s each on 16 vCPUs (Intel Xeon).", "random changes to structures, with no calculation, 2 runs: 6 to 8 s each on 4 vCPUs (AMD EPYC, Intel Xeon).", "relaxations with a learned potential, and not DFT, 3 runs (72 atoms): 1 to 21 s each on one shared H100.", "r²SCAN+rVV10 relaxations of a coverage's candidates in our DFT code, with other functionals' single points, 3 runs (72 atoms): 6,580 to 21,724 s each on 32 vCPUs (AMD EPYC, Intel Xeon)."]}